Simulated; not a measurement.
{"formula": "LaIr2As2", "space_group": "P4/nmm", "property": "Bader charges", "method": {"name": "r²SCAN, with Bader's analysis of the density", "program": "our DFT code", "known_error": "In our tests on over 100 crystals, our DFT code's and VASP's mean charges of an element differed by 0.01 e in the median, and by about 0.3 e at most, in perchlorates, where our DFT code's match a calculation with all the electrons."}, "notes": ["Sites are numbered by element in the order of the structure's list, and are given only where an element's atoms differ by 0.05 e or more.", "A Bader charge is not an oxidation state: in a salt it's usually smaller, and in an alloy it also counts how the atoms share the space.", "Our own script averages the atoms' charges, and gives any maximum of the density on a bond between two like atoms of a non-metal or metalloid to those atoms.", "Electrons between the atoms, as in an electride, count as an atom's unless the density has a maximum there.", "The values leave out spin–orbit coupling."], "structure": {"origin_choice": 2, "cell": {"a": 4.318, "c": 10.019}, "sites": [["La", "2c", 0.25, 0.25, 0.2544], ["Ir", "2a", 0.75, 0.25, 0], ["Ir", "2c", 0.25, 0.25, 0.616], ["As", "2b", 0.75, 0.25, 0.5], ["As", "2c", 0.25, 0.25, 0.8615]], "relaxed_in": "r²SCAN", "starting_structure": "a calculated one from the Materials Project"}, "values": {"mean_charges_e": {"La": 1.61, "Ir": -0.72, "As": -0.08}, "charges_of_unlike_sites_e": {"Ir1": -0.6, "Ir2": -0.85, "As1": -0.02, "As2": -0.13}, "mean_basin_volumes_Å3": {"La": 20.1, "Ir": 20.4, "As": 16.2}}, "ground_state": {"method": "r²SCAN", "program": "our DFT code", "energy_above_hull_meV_per_atom": 9, "magnetic_order": "none"}, "run_times": {"this_property": ["Our DFT code, r²SCAN single point with Bader charges (10 atoms, 486 k-points): 37 s on 4 vCPUs (Intel Xeon)."]}}